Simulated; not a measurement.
{"material": "amorphous SiO₂/largely crystalline HfO₂ with an oxide layer of 50% In and 50% La, at 10.9×10¹⁴ cations/cm²", "family": "thinner and thicker dipole layers between amorphous silica and largely crystalline hafnia", "design": {"dopant": "In", "codopant": "La", "share": 50, "cations": 12}, "added_cations_1e14_per_cm2": {"In": 5.44, "La": 5.44}, "method": "Learned potentials made this structure. NEP89 quenched the two films, and PET-MAD relaxed them, and then, with every mass set to 25 u, melted the middle of the stack at 5000 K, held it at 3200 K for 4.5 ps, cooled it to 1400 K in 9 ps and then to 100 K, and relaxed it. r²SCAN at 500 eV (PAW, Γ point, dipole correction) then relaxed it for up to 12 steps, towards 0.12 eV/Å. Atoms tagged 0 stayed where the potentials put them, and those tagged 2 moved as one body. The undoped stacks' and crystalline oxides' values were calculated beforehand in the DFT code, with the same PAW files. A threshold shift is the vacuum step of a blank, which is the same stack with a layer of HfO₂, less this stack's. The blank's layer has as many cations as this one. What HSE06 adds to the blank is taken from a blank with eight. No cell was tested for whether bonds still join the silica to the hafnia.", "check_against_measurements": "At this dose the method failed its check. With La, Al and Y, mean shifts from the blank were 0.37 V off, where predicting no shift gives 0.29, though the three came out in the measured order. From the stack with no layer, which wasn't the check's zero, they were 0.20 V off. The measured values were interpolated or scaled from other doses, and the other elements and quantities are unchecked at this one. No measured shift was compared for In. Measured with La alone, in other stacks: −55 mV for each 10¹⁴/cm² (Suarez-Segovia et al., IEEE Electron Device Letters), and −0.35 V from a cap of unknown dose (Sato et al., VLSI Symposium 2008).", "limits": "There is no silicon channel, gate metal or fixed charge, and the layer was put at the interface by hand. The potentials have no explicit long-range electrostatics. PET-MAD's energies favour large dipoles more than r²SCAN's do, so it probably exaggerates differences between layers. The slab's free faces can set its gap. The melt's height is fixed by an assumed volume for each oxide, which the added thickness mostly repeats.", "note": "This is one small glass. Its step scatters from glass to glass by 0.6 to 1.2 V, depending on the layer, so only the mean of many is a prediction. A state's shares are as the DFT code divides it among the atoms, and another division would give other shares.", "zero_of_the_shifts": "The blank only adds HfO₂ to HfO₂, which should shift nothing, yet its vacuum step lies 0.41 ± 0.05 V from that of the stack with no layer, for an unknown cause. So the zero of these shifts is unsure by about that much, and those from the blank were mostly more negative than the measured ones.", "threshold_shift_of_all_cells_V": {"mean": -0.712, "standard_error": 0.066, "cells": 126, "mean_from_the_stack_with_no_layer": -0.309}, "r2SCAN": {"vacuum_step_hafnia_less_silica_eV": 0.255, "slab_gap_eV": 2.985, "highest_filled_state_shares": {"Si": 0.0, "O": 0.96, "Hf": 0.04, "La": 0.0, "In": 0.0}, "lowest_empty_state_shares": {"Si": 0.1, "O": 0.59, "Hf": 0.01, "La": 0.05, "In": 0.26}, "threshold_shift_V": -1.975, "largest_force_left_eV_per_angstrom": 0.367, "dopants": {"In": {"effective_coordination_number": 4.28, "oxygen_bond_angstrom": 2.087, "share_of_its_oxygens_on_Si": 0.64, "share_of_its_oxygens_on_Hf": 0.32}, "La": {"effective_coordination_number": 5.06, "oxygen_bond_angstrom": 2.425, "share_of_its_oxygens_on_Si": 0.59, "share_of_its_oxygens_on_Hf": 0.44}}, "Si_O_Si_bridges": 36, "oxygens_on_one_Si": 24, "O_O_bonds": 0}, "structure_from_the_learned_potentials": {"cell_angstrom": [10.5, 10.5, 31.0], "elements": "Si O O Si Si O O O O Si O O O Si O Si O Si O O O O Si O Si Si Si Si O O Si O O O Si Si Si Si O O O O Si O O O Si O O O O O O O O Si O O O O O O O O O Si O Si O Si O Si O O O Hf O O Hf O Hf Hf Hf O O Hf Hf O Hf O O O Hf O Hf O O O O O Hf Hf O O Hf O Hf O O O O O O Hf Hf O O Hf O O O O O Hf O Hf O O O Hf O Hf O O O Hf Hf O O Hf O O O O O O O O O O O La La O O In O La O In O In La O In O O In O In La O La O", "tags": "011110101110101011011100011100110011010010000101001111111101111000100001212211212121211222211211112122212211112111122122121122222212211212112121111111111111111111111111111111", "positions_angstrom": [[6.169, 8.598, 8.572], [9.806, 10.348, 12.557], [9.624, 3.178, 9.749], [8.896, 9.947, 11.176], [2.768, 1.694, 15.554], [3.147, 6.063, 6.813], [5.938, 1.27, 13.216], [7.966, 6.501, 6.07], [5.779, 5.514, 12.085], [6.941, 7.985, 13.869], [8.979, 1.025, 14.815], [3.481, 0.656, 8.233], [8.036, 4.563, 11.432], [1.668, 5.991, 7.503], [7.34, 10.075, 11.481], [1.436, 3.488, 6.204], [0.002, 9.261, 14.955], [9.327, 10.097, 14.181], [7.749, 8.847, 8.763], [1.234, 0.096, 19.743], [5.243, 1.043, 10.251], [4.786, 8.14, 9.562], [9.06, 3.06, 6.55], [9.16, 4.525, 7.194], [2.323, 1.757, 8.42], [9.63, 4.027, 11.17], [4.29, 5.065, 11.629], [3.379, 7.166, 9.789], [2.502, 4.258, 5.191], [5.231, 5.897, 5.413], [8.561, 7.661, 9.53], [9.565, 2.839, 12.3], [0.892, 1.212, 8.942], [1.892, 6.64, 8.983], [7.264, 5.992, 11.628], [1.886, 1.514, 20.354], [6.396, 6.218, 6.557], [0.757, 7.838, 14.519], [6.425, 4.864, 7.494], [9.197, 1.808, 7.583], [3.96, 0.55, 15.261], [5.918, 7.503, 7.413], [6.14, 3.351, 6.917], [2.119, 2.193, 6.868], [5.834, 2.175, 7.987], [2.924, 2.785, 9.501], [3.899, 4.96, 5.84], [7.681, 7.111, 12.697], [10.445, 3.09, 5.609], [4.702, 3.563, 6.168], [2.354, 8.065, 14.282], [2.812, 1.085, 11.714], [10.466, 5.364, 11.055], [1.715, 3.373, 11.763], [0.556, 6.239, 18.205], [2.976, 2.607, 11.129], [3.238, 5.571, 12.743], [9.159, 0.674, 10.101], [7.493, 2.953, 6.035], [4.37, 3.429, 11.539], [7.38, 6.764, 10.206], [2.737, 7.907, 11.068], [3.49, 1.618, 20.014], [9.209, 6.753, 8.401], [0.376, 6.528, 6.582], [5.028, 0.92, 8.651], [9.458, 8.516, 10.583], [9.854, 1.72, 9.065], [5.696, 10.062, 8.151], [9.309, 6.097, 6.952], [1.32, 4.409, 7.564], [0.958, 5.618, 16.778], [7.334, 10.104, 23.991], [1.938, 1.023, 21.895], [2.08, 2.368, 25.757], [5.584, 3.74, 24.282], [5.619, 9.298, 22.262], [2.146, 9.095, 22.243], [3.836, 6.323, 25.385], [2.58, 6.625, 20.896], [2.084, 3.738, 24.284], [3.867, 10.412, 21.696], [9.083, 8.99, 24.284], [7.24, 9.858, 20.135], [5.586, 5.178, 25.808], [7.61, 0.523, 21.772], [0.852, 6.286, 21.858], [7.332, 7.578, 23.8], [0.336, 6.325, 25.385], [0.331, 7.577, 23.8], [9.083, 7.619, 25.758], [5.499, 7.409, 18.869], [9.489, 6.942, 19.296], [5.585, 10.428, 25.807], [9.47, 3.088, 20.45], [5.522, 1.173, 21.665], [7.853, 7.042, 20.681], [7.538, 2.12, 20.488], [2.081, 7.618, 25.76], [5.582, 2.794, 18.374], [2.083, 8.989, 24.286], [7.335, 6.325, 25.384], [3.828, 7.577, 23.801], [0.171, 7.951, 20.787], [0.334, 1.075, 25.382], [0.334, 10.102, 23.994], [0.374, 9.905, 21.598], [4.467, 7.568, 16.413], [4.046, 4.303, 20.071], [8.774, 4.01, 22.143], [0.33, 2.326, 23.798], [6.874, 4.511, 19.995], [8.961, 3.544, 18.556], [7.05, 4.202, 17.934], [6.04, 8.196, 20.62], [9.084, 10.428, 25.808], [3.827, 2.326, 23.798], [7.238, 5.395, 21.722], [0.335, 4.854, 23.995], [2.084, 10.427, 25.808], [4.156, 9.176, 20.197], [5.581, 2.37, 25.753], [10.171, 5.38, 20.589], [3.849, 5.288, 21.753], [2.086, 5.177, 25.809], [3.834, 1.076, 25.383], [9.081, 2.37, 25.754], [3.834, 4.853, 23.994], [5.581, 7.619, 25.756], [9.084, 3.74, 24.282], [2.196, 8.957, 17.24], [7.334, 1.076, 25.381], [3.833, 10.102, 23.994], [9.632, 1.156, 21.251], [0.518, 4.101, 16.427], [5.583, 8.99, 24.283], [5.559, 2.785, 20.429], [7.329, 2.329, 23.797], [2.03, 4.586, 22.279], [6.44, 7.32, 17.08], [9.085, 5.178, 25.808], [8.992, 9.469, 22.256], [7.335, 4.855, 23.992], [7.938, 9.252, 14.205], [7.99, 6.254, 17.939], [0.13, 7.372, 13.132], [3.972, 5.688, 10.163], [1.027, 2.776, 19.847], [1.518, 1.512, 14.561], [2.611, 5.543, 16.919], [5.489, 6.546, 21.698], [6.515, 1.026, 15.38], [6.971, 2.056, 11.548], [5.668, 5.286, 16.927], [5.484, 8.623, 13.534], [0.759, 10.259, 17.721], [9.691, 8.746, 18.377], [4.215, 5.582, 15.17], [5.597, 4.006, 22.175], [0.797, 1.782, 12.731], [6.785, 9.424, 16.916], [1.438, 6.44, 11.935], [3.161, 3.385, 18.09], [3.586, 3.105, 15.644], [9.562, 2.698, 16.627], [9.556, 0.893, 17.604], [6.769, 6.963, 15.09], [3.465, 9.12, 15.615], [0.528, 6.674, 15.624], [8.135, 10.09, 18.313], [3.109, 7.498, 18.744], [7.529, 2.997, 16.289], [4.575, 9.895, 11.876], [2.122, 1.432, 17.055]]}, "structure_after_r2SCAN": {"cell_angstrom": [10.5, 10.5, 31.0], "elements": "Si O O Si Si O O O O Si O O O Si O Si O Si O O O O Si O Si Si Si Si O O Si O O O Si Si Si Si O O O O Si O O O Si O O O O O O O O Si O O O O O O O O O Si O Si O Si O Si O O O Hf O O Hf O Hf Hf Hf O O Hf Hf O Hf O O O Hf O Hf O O O O O Hf Hf O O Hf O Hf O O O O O O Hf Hf O O Hf O O O O O Hf O Hf O O O Hf O Hf O O O Hf Hf O O Hf O O O O O O O O O O O La La O O In O La O In O In La O In O O In O In La O La O", "tags": "011110101110101011011100011100110011010010000101001111111101111000100001212211212121211222211211112122212211112111122122121122222212211212112121111111111111111111111111111111", "positions_angstrom": [[6.169, 8.598, 8.572], [9.804, 10.146, 12.579], [9.601, 3.166, 9.75], [8.892, 9.903, 11.173], [2.472, 1.014, 15.559], [3.147, 6.063, 6.813], [5.749, 1.081, 13.216], [7.966, 6.501, 6.07], [5.82, 5.336, 11.973], [6.876, 7.892, 13.997], [9.191, 0.9, 14.762], [3.481, 0.656, 8.233], [8.174, 4.626, 11.506], [1.668, 5.991, 7.503], [7.343, 10.065, 11.494], [1.436, 3.488, 6.204], [-0.18, 8.869, 15.046], [9.335, 9.905, 14.217], [7.749, 8.847, 8.763], [0.749, -0.677, 19.652], [5.307, 1.037, 10.238], [4.776, 8.104, 9.559], [9.06, 3.06, 6.55], [9.16, 4.525, 7.194], [2.323, 1.757, 8.42], [9.7, 3.978, 11.198], [4.3, 4.949, 11.579], [3.369, 7.114, 9.819], [2.502, 4.258, 5.191], [5.231, 5.897, 5.413], [8.543, 7.645, 9.524], [9.546, 2.744, 12.28], [0.892, 1.212, 8.942], [1.892, 6.64, 8.983], [7.266, 5.974, 11.621], [1.418, 0.736, 20.242], [6.396, 6.218, 6.557], [0.399, 7.376, 14.57], [6.425, 4.864, 7.494], [9.197, 1.808, 7.583], [3.762, -0.049, 15.519], [5.918, 7.503, 7.413], [6.14, 3.351, 6.917], [2.119, 2.193, 6.868], [5.834, 2.175, 7.987], [2.856, 2.772, 9.556], [3.899, 4.96, 5.84], [7.482, 7.181, 12.648], [10.445, 3.09, 5.609], [4.702, 3.563, 6.168], [2.009, 7.467, 14.24], [2.901, 0.861, 11.557], [10.749, 5.153, 11.08], [1.79, 3.1, 12.021], [0.163, 5.662, 18.212], [2.983, 2.431, 11.174], [3.272, 5.424, 12.716], [9.213, 0.635, 10.118], [7.493, 2.953, 6.035], [4.372, 3.309, 11.521], [7.377, 6.72, 10.178], [2.761, 7.822, 11.134], [2.999, 0.903, 19.846], [9.209, 6.753, 8.401], [0.376, 6.528, 6.582], [5.028, 0.92, 8.651], [9.448, 8.47, 10.577], [9.854, 1.72, 9.065], [5.696, 10.062, 8.151], [9.309, 6.097, 6.952], [1.32, 4.409, 7.564], [0.549, 5.085, 16.766], [6.84, 9.292, 23.944], [1.487, 0.293, 21.792], [1.586, 1.556, 25.71], [5.09, 2.928, 24.234], [5.136, 8.529, 22.222], [1.662, 8.362, 22.195], [3.342, 5.511, 25.337], [2.095, 5.875, 20.877], [1.59, 2.926, 24.237], [3.4, 9.656, 21.7], [8.589, 8.178, 24.237], [6.76, 9.092, 20.134], [5.092, 4.366, 25.761], [7.127, -0.219, 21.746], [0.363, 5.497, 21.824], [6.838, 6.766, 23.753], [-0.158, 5.513, 25.337], [-0.163, 6.765, 23.753], [8.59, 6.807, 25.71], [5.053, 6.748, 18.754], [9.023, 6.264, 19.3], [5.092, 9.616, 25.76], [8.969, 2.338, 20.38], [5.036, 0.435, 21.573], [7.382, 6.289, 20.678], [7.058, 1.325, 20.338], [1.587, 6.806, 25.712], [5.08, 2.212, 18.269], [1.589, 8.177, 24.238], [6.842, 5.512, 25.336], [3.334, 6.765, 23.754], [-0.306, 7.207, 20.782], [-0.16, 0.263, 25.335], [-0.16, 9.29, 23.947], [-0.112, 9.166, 21.557], [4.227, 6.846, 16.136], [3.558, 3.584, 20.041], [8.291, 3.232, 22.085], [-0.164, 1.514, 23.751], [6.425, 3.765, 19.953], [8.53, 2.86, 18.482], [6.628, 3.537, 17.868], [5.579, 7.436, 20.562], [8.59, 9.616, 25.76], [3.333, 1.514, 23.751], [6.748, 4.636, 21.697], [-0.158, 4.042, 23.948], [1.59, 9.615, 25.761], [3.687, 8.451, 20.178], [5.087, 1.558, 25.706], [9.698, 4.625, 20.524], [3.367, 4.54, 21.745], [1.593, 4.364, 25.762], [3.34, 0.264, 25.335], [8.587, 1.558, 25.706], [3.34, 4.041, 23.947], [5.088, 6.807, 25.709], [8.59, 2.928, 24.235], [1.859, 8.313, 17.152], [6.841, 0.264, 25.333], [3.339, 9.29, 23.947], [9.139, 0.413, 21.189], [0.092, 3.586, 16.384], [5.089, 8.178, 24.236], [5.086, 2.058, 20.328], [6.835, 1.517, 23.75], [1.54, 3.818, 22.23], [6.103, 6.685, 16.99], [8.591, 4.366, 25.76], [8.509, 8.735, 22.218], [6.841, 4.043, 23.945], [7.85, 9.218, 14.279], [7.557, 5.569, 17.951], [-0.22, 7.045, 13.133], [3.972, 5.626, 10.139], [0.536, 2.004, 19.75], [1.603, 0.634, 14.26], [2.198, 4.97, 16.909], [5.003, 5.789, 21.62], [6.166, 0.4, 15.453], [6.915, 2.028, 11.714], [5.485, 4.668, 16.612], [5.418, 8.612, 13.793], [0.289, 9.515, 17.592], [9.193, 8.066, 18.356], [3.746, 4.801, 15.143], [5.108, 3.238, 22.119], [0.662, 1.566, 12.78], [6.346, 8.875, 16.934], [1.467, 6.457, 12.123], [2.548, 2.732, 18.128], [3.14, 2.493, 15.663], [9.226, 2.066, 16.602], [9.099, 0.195, 17.507], [6.938, 6.787, 15.136], [3.234, 8.479, 15.58], [0.122, 6.194, 15.642], [7.688, 9.486, 18.372], [2.632, 6.881, 18.791], [7.15, 2.312, 16.273], [4.613, 9.808, 11.892], [1.56, 0.803, 16.917]]}, "run_times": ["melt and quench of 2 cells with the learned potential PET-MAD, 64 runs (174 atoms): 2,218 to 4,965 s each on 4 vCPUs (AMD EPYC, Intel Xeon).", "r²SCAN relaxation, 128 runs (174 atoms): 149 to 1,180 s each on 16 vCPUs (AMD EPYC, Intel Xeon).", "HSE06 single point, 4 runs (174 atoms): 470 to 795 s each on 16 vCPUs (AMD EPYC, Intel Xeon)."]}